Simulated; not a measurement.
{"formula": "Ga7AlP8", "space_group": "F-43m", "property": "point defect", "of": {"defect": "Pm on Ga's site", "site": ["Ga", "24g", 0.0001, 0.25, 0.25]}, "method": {"name": "r²SCAN supercell at one k-point, searched from several starting structures in PBEsol, corrected for its size, and set against HSE06's band edges, with the 4f electrons of Pm held in the core, as many as Pm³⁺ has", "program": "VASP 6.6.1, with our DFT code for the band edges and the permittivity, and pydefect 0.10.1 for the correction", "known_error": "This sort of defect wasn't checked systematically, but donors' levels deeper than 0.1 eV were 0.4 eV from measured ones on average, and anion vacancies' 0.6 eV; any level at which the 4f shell of Pm gains or loses an electron is missing, and so is any charge that needs one; formation energies were 0.5 eV off for Schottky and Frenkel pairs, nearly all in halides, and a like calculation of neutral oxygen vacancies was 0.8 eV off."}, "notes": ["The 4f electrons of Pm are held in the core, so any band edge, level or trapping that they would bring is left out.", "The remaining notes are on the crystal's structure and ground state.", "The gap in r²SCAN is typically 20 to 30% too narrow, by our tests."], "caution": "Some of these results are doubtful; see the notes after them.", "values": {"host_band_gap_eV": 2.27, "stable_charges": [0], "further_charges_may_be_stable": true, "transition_levels": [], "formation_energy_with_fermi_level_at_valence_band_top_eV": {"0": 2.71, "-1": 5.18}, "formation_energy_with_fermi_level_in_mid_gap_eV": 2.71, "growth_for_these_energies": {"favours_the_defect": "most", "chemical_potentials_from_elements_at_0_K_eV": {"Pm": -2.59, "Ga": -0.01}, "in_equilibrium_with": ["solid AlP from the Materials Project", "solid PmP (structure by analogy)"]}}, "structure": {"cell": {"a": 10.912}, "sites": [["Ga", "4a", 0, 0, 0], ["Ga", "24g", 0.0001, 0.25, 0.25], ["Al", "4b", 0.5, 0.5, 0.5], ["P", "16e", 0.375, 0.375, 0.375], ["P", "16e", 0.875, 0.875, 0.875]], "relaxed_in": "r²SCAN", "starting_structure": "an ordered model of a disordered alloy, made by putting other elements into a structure from the Materials Project or the Crystallography Open Database and relaxing it with the learned potential PET-OMat"}, "ground_state": {"method": "r²SCAN", "program": "our DFT code", "energy_above_hull_meV_per_atom": 2, "magnetic_order": "none"}, "notes_on_the_results": {"notes": ["Charges from +2 to −2 were calculated, in a supercell of 64 atoms whose images lie 10.9 Å apart. There, at one mean-value k-point, away from Γ, VASP relaxed 15 defect structures with PBEsol, and then, with r²SCAN, the best at each charge that the defect held. A relaxation stops, often at its first step in the second functional, once it is predicted to gain under 4 meV more in the first or 8 meV in the second, and that gain is counted. One that runs out of steps may have up to 50 meV left. The size correction (after Kumagai and Oba) uses a static permittivity of 11.2. Of two sites it is on the one that is lowest at a charge of 0, by 0.01 eV in PBEsol. Its other charges were started only there, and on another site its levels may differ.", "Aligned by the mean electrostatic potential, HSE06's valence-band top lies 0.26 eV below r²SCAN's, and its conduction-band bottom 0.14 eV above r²SCAN's, whose gap is 1.87 eV with the supercell's settings. Unless it is said below, a deep level stays put while those edges move, so its depth changes by that edge's shift.", "The defect seems to be neutral at every Fermi level, with no level in the gap. It isn't known whether the defect can turn positive. It isn't known whether the defect can turn negative.", "At a charge of 0, it has 4 P at 2.65 to 2.87 Å, where Ga had 4 P at 2.36 Å, and lies 0.7 Å off the site.", "At a charge of +2 it or the atoms near it can rearrange, but the best such structure that was found seems to miss being stable by 0.61 eV (which isn't settled) where it comes nearest: it has 4 P at 2.68 to 2.81 Å, where Ga had 4 P at 2.36 Å, and lies 0.7 Å off the site.", "These energies put the crystal 2 meV per atom above its competing phases of other formulas, which is within the functional's error, so it is taken as level with them, which narrows the chemical potentials' range or fixes them.", "This method gives each carrier all of its band edge's move from r²SCAN to HSE06, or none of it, though a carrier may really take a part. Carriers in a wide orbital are given all of it, which raises the calculated state by 0.5 eV at a charge of +2, 0.3 eV at +1, 0.1 eV at −1 and 0.3 eV at −2, and may be too much. So the energy at a charge of +2, +1 or −2 turns on that, and isn't settled.", "These numbers aren't settled, and are only for information. With the Fermi level at the valence-band top, the formation energy came out at 3.31 eV at a charge of +2, 2.90 eV at +1 and 7.89 eV at −2.", "At a charge of −1, where it isn't stable, the last carriers may be the band's own, which only so small a cell holds near the defect. An electron that might trap itself beside it wasn't sought. Only the nearest neighbours are listed, so longer bonds may be left out."]}, "run_times": {"this_property": ["Our DFT code, r²SCAN single point (16 atoms, 3×3×3 k-mesh): 6 s on 4 vCPUs (AMD EPYC).", "Our DFT code, HSE06 single point with band energies (16 atoms, 3×3×3 k-mesh, bands at 2 k-points): 29 s on 16 vCPUs (AMD EPYC).", "Our DFT code, r²SCAN single point with band energies (16 atoms, 4×4×4 k-mesh, bands at 4 k-points): 12 s on 4 vCPUs (AMD EPYC).", "Our DFT code, r²SCAN DFPT Γ-point phonons, permittivity and Born charges with their ground state (16 atoms, 4×4×4 k-mesh, 4×4×4 k-mesh for the density and further k-points of its own for the field's response): 49 s on 16 vCPUs (AMD EPYC).", "pydefect, finite-size charge corrections, 17 runs: 2 to 3 s each on 4 vCPUs, summing to 35 s.", "Its runs, timed or not, include those on the perfect crystal, and any on an element, but not those behind its hull of competing phases."]}}